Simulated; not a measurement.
{"formula": "NaMnF3", "space_group": "Pnma", "property": "relaxed structure and ground state", "method": {"name": "BEEF-vdW", "program": "VASP 6.6.1", "in_general": "The crystal is relaxed with density functional theory in VASP, a plane-wave PAW code, using BEEF-vdW, a nonlocal van der Waals functional that was trained on molecules, solids and surfaces, with spin. DFT starts from a learned potential's guess (PET-MAD or PET-OMat) where that lies near the starting structure, and from the starting structure too where the guess goes far. A few collinear magnetic orders are tried wherever a moment survives, and the relaxation keeps the starting symmetry unless such an order lowers it. All this is at 0 K, for perfectly ordered crystals, without zero-point energy, spin–orbit coupling or a Hubbard U. VASP gives the energies, forces and stresses, and our own optimiser moves the atoms and the cell, with the stress corrected for the finite cutoff."}, "structure": {"cell": {"a": 5.864, "b": 8.191, "c": 5.641}, "sites": [["Na", "4c", 0.0571, 0.25, 0.5146], ["Mn", "4a", 0, 0, 0], ["F", "4c", 0.4456, 0.25, 0.3801], ["F", "8d", 0.1949, 0.5633, 0.3095]], "relaxed_in": "BEEF-vdW", "starting_structure": "a measured one from the Crystallography Open Database", "before_relaxation": {"space_group": "Pnma", "cell": {"a": 5.747, "b": 8.004, "c": 5.548}, "sites": [["Na", "4c", 0.0532, 0.25, 0.4926], ["Mn", "4a", 0, 0, 0], ["F", "4c", 0.4466, 0.25, 0.3792], ["F", "8d", 0.1935, 0.5578, 0.3124]]}}, "values": {"volume_Å3_per_atom": 13.55, "density_g_per_cm3": 3.31, "formation_energy_eV_per_atom": -2.737, "band_gap_eV": 2.85, "least_direct_gap_eV": 2.96, "magnetic_order": "antiferromagnetic", "net_spin_moment_μB_per_formula_unit": 0.0, "largest_atomic_spin_moment_μB": 4.24}, "measured": ["Measured at an unlisted temperature: a = 5.747 Å, b = 8.004 Å and c = 5.548 Å (Ricerca Scientifica 39, 21, 1969; COD 1527946). The relaxed volume is 6.2% larger. In the measured cell, the relaxed fractional coordinates put every atom within 0.13 Å of its measured place."], "notes_on_the_results": {"notes": ["Relaxed NaMnF₃: space group Pnma, 20 atoms in the primitive cell, 13.55 Å³ per atom, 3.31 g/cm³", "Neighbours: Na has 8 F at 2.32 to 2.93 Å [1 more F at 3.48 Å]. Mn has 6 F (4 at 2.15 and 2 at 2.18 Å) [MnF₆ octahedron, angles 87 to 93°]. F1 has 2 Mn at 2.18 Å and 2 Na at 2.32 and 2.40 Å. F2 has 2 Mn at 2.15 Å and 3 Na (1 at 2.35, 1 at 2.69 and 1 at 2.93 Å). The shortest Na–Mn distance is 3.31 Å and Na–Na 3.96 Å.", "Formation energy: −2.737 eV per atom, from bcc Na (space group Im-3m), α-Mn (space group I-43m, taken as ferrimagnetic, unlike the real metal) and F₂ molecules.", "Magnetism: antiferromagnetic, with no net moment. Spins are opposed in all of the Mn–Mn pairs at 4.07 Å and in all at 4.10 Å. The spins form alternating (110) layers, 2.4 Å apart. The pairs that F bridges at over 140° are Mn–F–Mn at 4.07 Å (142°), all opposed. The moments within atomic spheres, whose radii are about 0.4 of each atom's shortest bond and so grow with it, are Mn ±4.24 μB.", "This is the lowest state found from 17 collinear starts. On the structure relaxed from parallel spins, rougher runs with fewer k-points give the states these energies in meV per Mn, by the share of Mn–Mn pairs that are opposed: this order (all at 4.07 Å, all at 4.10 Å and none at 5.64 Å), −38; all at 4.07 Å, half at 4.10 Å and none at 5.64 Å, −33; all at 4.07 Å, none at 4.10 Å and none at 5.64 Å, −27; half at 4.07 Å, all at 4.10 Å and none at 5.64 Å, −25; parallel, 0. With the full k-points, and relaxed only where that promised a gain, this state lies 38 meV per Mn below parallel spins. This order promised next to none, so its structure is the one to which the parallel start relaxed. The list leaves out further states, from −25 up.", "Band gap (BEEF-vdW): 2.85 eV, indirect, from the zone-boundary point k = (0, 0.5, 0.5) to Γ. The least direct gap is 2.96 eV, at Γ. Here k is in the reciprocal axes of the conventional cell."]}, "run_times": {"this_calculation": ["VASP, BEEF-vdW single point, 22 runs (spin-polarised): from 54 s (20 atoms, 24 k-points, light settings) to 9.7 min (40 atoms, 16 k-points, light settings) on 32 vCPUs, summing to 79 min.", "The learned potential PET-OMat, finite-difference Hessian to precondition DFT's relaxation (20 atoms): 9 s on 4 vCPUs (AMD EPYC).", "VASP, BEEF-vdW relaxation (20 atoms, 24 k-points, spin-polarised, 3 steps): 3.4 min on 32 vCPUs (Intel Xeon).", "VASP, BEEF-vdW single point with band energies (20 atoms, 72 k-points, bands at 127 k-points, spin-polarised): 9.1 min on 32 vCPUs (Intel Xeon).", "Together these used 49 vCPU-hours."]}}